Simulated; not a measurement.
{"material": "amorphous GaScO₃ on InAs", "family": "amorphous insulators on silicon, germanium and other cubic channels", "design": {"channel": "InAs", "host": "Sc", "guest": "Ga", "share": 0.5, "nitrogen": 0}, "what": "one periodic stack of amorphous GaScO₃ and InAs(001), with two interfaces", "formula": "Ga34In48Sc34As40O114", "method": "A stack is periodic, with two abrupt interfaces on InAs(001), and has no native oxide, interlayer, hydrogen or fixed charge. Both of the channel's faces end in In. The insulator has just enough extra anions to take the electrons of the faces' cut bonds. The insulator was melted and quenched between the faces by the learned potential PET-MAD, with every mass set to 25 u, under restraints that keep the channel whole, its back bonds free of anions, the anions apart and the film unpolarised. Then r²SCAN relaxed it for up to about eight steps at one k-point, with the channel's inner planes held, and lined up the two sides by the potentials at their atoms. The insulator's edges are medians over 6 cells of the glass alone, which PET-MAD quenched and r²SCAN relaxed. They are from PBE0 with 1/ε∞ of exact exchange, in one snapshot of PET-MAD's zero-point and 300 K vibrations. The channel's edges are HSE06's at r²SCAN's lattice, with the valence edge raised as spin–orbit coupling raises r²SCAN's. The code is our DFT code, but for the channel's lattice and spin–orbit shift and the glass's ε∞, which are VASP's.", "check_against_measurements": {"summary": "This method failed its check, against internal photoemission from one group on 12 channels and photoemission from seven groups on silicon. Between channels, a change in the insulator's conduction edge over the channel's valence edge was 0.68 eV off (root mean square), where 0.5 was allowed and predicting no change gives 0.70. A change of insulator was 0.69 eV off for electrons, against 0.64, and 0.87 for holes, against 0.92. Without silica, both were about twice as far off as predicting no change. Against internal photoemission, the conduction edges of insulators other than silica lay 0.5 eV too low on silicon, on average, and 0.5 eV too high on germanium. Barriers for holes were 0.7 eV too high on average, and Al₂O₃'s and HfO₂'s on silicon 0.9 to 2.3 eV too high. Nine of the alloy channels weren't compared, SiGe among them. The channel's gap, which the barrier for electrons subtracts, is unchecked, as are the density, the permittivity and the bonds.", "properties": {}}, "caveats": ["The potential feels no long-range field, and it sets where the ions near the interface end up, and so the interface's dipole. Melting eight pairs again in r²SCAN moved their mean barriers by up to 0.7 eV, and the standard errors leave that out.", "A stack has a gap if r²SCAN gives it over 0.3 eV at its one k-point. The others are averaged in, and the mean is unsound if they are the majority.", "By our own rule, a cell is partly crystallised if its cations' strongest Bragg peak is over half a perfect crystal's. Glassy ones have 0.15 to 0.4 of it, and some lie between.", "The hybrid's gaps of these glasses can miss those of real films by about 2 eV either way. Silica's is 9.9 eV against a measured 8.9 (Afanas'ev and Stesmans, 2000)."], "this_stack": {"electron_barrier_ev": 2.585, "hole_barrier_ev": 2.61, "r2scan_gap_at_one_k_point_ev": 1.218}, "mean_of_all_stacks": {"electron_barrier_ev": 2.528, "hole_barrier_ev": 2.666, "percent_with_a_gap": 100.0}, "partly_crystallised": false, "strongest_bragg_peak_of_the_cations": 0.214, "mean_atom_of_the_channel_faces": {"bonds_to_insulator_anions": 2.312, "bonds_to_insulator_cations": 0.438, "bonds_along_the_face": 0.0, "share_with_under_four_bonds": 0.0}, "largest_force_left_ev_angstrom": 0.148, "quench_ps": 14.4, "structure_from_learned_potential": {"lattice_angstrom": [[12.219, 0.0, 0.0], [0.0, 12.219, 0.0], [0.0, 0.0, 33.625]], "sites_fractional": [["In", 0.0419, 0.0032, 0.4493], ["In", 0.2548, 0.2591, 0.4554], ["In", 0.0417, 0.5542, 0.4535], ["In", 0.2886, 0.7433, 0.4564], ["In", 0.5091, 0.9987, 0.4585], ["In", 0.7367, 0.2281, 0.453], ["In", 0.4914, 0.4734, 0.4518], ["In", 0.8141, 0.7951, 0.4563], ["As", 0.1271, 0.3868, 0.4113], ["As", 0.3839, 0.131, 0.4121], ["As", 0.1507, 0.8653, 0.4067], ["As", 0.3933, 0.62, 0.4065], ["As", 0.6337, 0.3699, 0.408], ["As", 0.8917, 0.1285, 0.4115], ["As", 0.6425, 0.8785, 0.4145], ["As", 0.889, 0.6403, 0.4084], ["In", 0.0043, 0.2589, 0.364], ["In", 0.2589, 0.0073, 0.364], ["In", 0.0105, 0.7608, 0.3615], ["In", 0.2542, 0.503, 0.3632], ["In", 0.5014, 0.2515, 0.3628], ["In", 0.7576, 0.0061, 0.365], ["In", 0.5126, 0.7586, 0.3645], ["In", 0.757, 0.5072, 0.3643], ["As", 0.125, 0.125, 0.318], ["As", 0.375, 0.375, 0.318], ["As", 0.125, 0.625, 0.318], ["As", 0.375, 0.875, 0.318], ["As", 0.625, 0.125, 0.318], ["As", 0.875, 0.375, 0.318], ["As", 0.625, 0.625, 0.318], ["As", 0.875, 0.875, 0.318], ["In", 0.0, 0.0, 0.2725], ["In", 0.25, 0.25, 0.2725], ["In", 0.0, 0.5, 0.2725], ["In", 0.25, 0.75, 0.2725], ["In", 0.5, 0.0, 0.2725], ["In", 0.75, 0.25, 0.2725], ["In", 0.5, 0.5, 0.2725], ["In", 0.75, 0.75, 0.2725], ["As", 0.125, 0.375, 0.2271], ["As", 0.375, 0.125, 0.2271], ["As", 0.125, 0.875, 0.2271], ["As", 0.375, 0.625, 0.2271], ["As", 0.625, 0.375, 0.2271], ["As", 0.875, 0.125, 0.2271], ["As", 0.625, 0.875, 0.2271], ["As", 0.875, 0.625, 0.2271], ["In", 0.0, 0.25, 0.1817], ["In", 0.25, 0.0, 0.1817], ["In", 0.0, 0.75, 0.1817], ["In", 0.25, 0.5, 0.1817], ["In", 0.5, 0.25, 0.1817], ["In", 0.75, 0.0, 0.1817], ["In", 0.5, 0.75, 0.1817], ["In", 0.75, 0.5, 0.1817], ["As", 0.125, 0.125, 0.1363], ["As", 0.375, 0.375, 0.1363], ["As", 0.125, 0.625, 0.1363], ["As", 0.375, 0.875, 0.1363], ["As", 0.625, 0.125, 0.1363], ["As", 0.875, 0.375, 0.1363], ["As", 0.625, 0.625, 0.1363], ["As", 0.875, 0.875, 0.1363], ["In", 0.9981, 0.0086, 0.0906], ["In", 0.2479, 0.2516, 0.0853], ["In", 0.9999, 0.5004, 0.09], ["In", 0.2455, 0.755, 0.0922], ["In", 0.5001, 0.0006, 0.0886], ["In", 0.7459, 0.2539, 0.0916], ["In", 0.5009, 0.4938, 0.0909], ["In", 0.7491, 0.7506, 0.0914], ["As", 0.1118, 0.3826, 0.0357], ["As", 0.3803, 0.1234, 0.0361], ["As", 0.1214, 0.8801, 0.0472], ["As", 0.3787, 0.6302, 0.051], ["As", 0.6183, 0.3644, 0.0425], ["As", 0.8781, 0.1457, 0.0442], ["As", 0.6302, 0.8747, 0.0453], ["As", 0.8703, 0.6241, 0.046], ["In", 0.9348, 0.306, 0.9905], ["In", 0.267, 0.9681, 0.9985], ["In", 0.9969, 0.7502, 0.0025], ["In", 0.2362, 0.5397, 0.0045], ["In", 0.5496, 0.2053, 0.9916], ["In", 0.7716, 0.9964, 0.0039], ["In", 0.5068, 0.7413, 0.0016], ["In", 0.7187, 0.5221, 0.003], ["O", 0.7593, 0.5193, 0.5602], ["O", 0.0364, 0.3293, 0.7583], ["O", 0.549, 0.486, 0.803], ["Ga", 0.4565, 0.1328, 0.7188], ["O", 0.201, 0.2932, 0.5151], ["O", 0.9885, 0.4737, 0.9057], ["Sc", 0.7284, 0.9258, 0.7189], ["O", 0.5295, 0.399, 0.6424], ["Sc", 0.4481, 0.8917, 0.7635], ["Ga", 0.5172, 0.6568, 0.7105], ["Sc", 0.9574, 0.4134, 0.7108], ["O", 0.42, 0.1625, 0.6164], ["Sc", 0.3281, 0.2976, 0.8583], ["O", 0.6704, 0.806, 0.6083], ["O", 0.9597, 0.4903, 0.504], ["O", 0.358, 0.6618, 0.5975], ["Sc", 0.4483, 0.0333, 0.5831], ["O", 0.894, 0.8879, 0.981], ["Sc", 0.0298, 0.0111, 0.6649], ["O", 0.9236, 0.3486, 0.5805], ["O", 0.1833, 0.6812, 0.7322], ["Ga", 0.9387, 0.8601, 0.8497], ["Ga", 0.9623, 0.1963, 0.7447], ["O", 0.1355, 0.74, 0.5934], ["O", 0.6787, 0.2353, 0.8136], ["O", 0.4766, 0.0169, 0.5232], ["Sc", 0.2943, 0.9767, 0.5108], ["Sc", 0.8854, 0.6243, 0.8119], ["O", 0.202, 0.4068, 0.7116], ["O", 0.3927, 0.5286, 0.8615], ["O", 0.1614, 0.0176, 0.9509], ["Sc", 0.1532, 0.9383, 0.5867], ["Ga", 0.872, 0.5876, 0.5327], ["O", 0.3077, 0.5154, 0.7711], ["O", 0.3595, 0.3906, 0.477], ["O", 0.3954, 0.9623, 0.8095], ["Ga", 0.6852, 0.0963, 0.9282], ["O", 0.4664, 0.9771, 0.7074], ["Ga", 0.2846, 0.5229, 0.9012], ["O", 0.7712, 0.3201, 0.8795], ["Ga", 0.0003, 0.2506, 0.6157], ["O", 0.0516, 0.8868, 0.7132], ["Ga", 0.2061, 0.0159, 0.8984], ["O", 0.8207, 0.4545, 0.8105], ["Sc", 0.7098, 0.7874, 0.5503], ["Ga", 0.4079, 0.8818, 0.6698], ["O", 0.6552, 0.3428, 0.7397], ["O", 0.5014, 0.7616, 0.6722], ["Ga", 0.9772, 0.7574, 0.6022], ["O", 0.791, 0.9637, 0.6594], ["Sc", 0.7047, 0.497, 0.7678], ["O", 0.9192, 0.9172, 0.4802], ["O", 0.5299, 0.1315, 0.7679], ["O", 0.9058, 0.1591, 0.794], ["O", 0.0277, 0.8954, 0.6244], ["Sc", 0.2023, 0.6766, 0.5369], ["O", 0.4306, 0.9016, 0.6164], ["O", 0.3639, 0.8966, 0.466], ["O", 0.1774, 0.6347, 0.8965], ["O", 0.2684, 0.8065, 0.6669], ["O", 0.8442, 0.9236, 0.7545], ["O", 0.2693, 0.9273, 0.7384], ["Ga", 0.1268, 0.6524, 0.7828], ["O", 0.6001, 0.7135, 0.8414], ["Ga", 0.8555, 0.8219, 0.9329], ["Sc", 0.0662, 0.3346, 0.8998], ["O", 0.8465, 0.6075, 0.8746], ["O", 0.6227, 0.0527, 0.9762], ["O", 0.7473, 0.6548, 0.7792], ["O", 0.1715, 0.0866, 0.4845], ["O", 0.8269, 0.0814, 0.9464], ["Sc", 0.2575, 0.1796, 0.6131], ["O", 0.6373, 0.3474, 0.5796], ["O", 0.6596, 0.0958, 0.8746], ["Sc", 0.5164, 0.7489, 0.6087], ["O", 0.6075, 0.2356, 0.9334], ["Ga", 0.1772, 0.4084, 0.6572], ["Sc", 0.8943, 0.9652, 0.537], ["Sc", 0.0414, 0.1006, 0.8234], ["O", 0.0081, 0.2327, 0.9405], ["O", 0.2303, 0.3808, 0.8997], ["O", 0.2849, 0.3452, 0.629], ["O", 0.9584, 0.5422, 0.6734], ["O", 0.049, 0.0226, 0.5506], ["Sc", 0.9841, 0.0568, 0.9329], ["Ga", 0.1792, 0.7529, 0.8598], ["Sc", 0.4015, 0.6049, 0.8022], ["O", 0.9648, 0.6098, 0.5761], ["O", 0.5387, 0.2227, 0.6874], ["O", 0.6248, 0.8996, 0.7743], ["Ga", 0.24, 0.695, 0.6289], ["O", 0.7612, 0.3164, 0.507], ["O", 0.2958, 0.1221, 0.8729], ["Sc", 0.3935, 0.4926, 0.6214], ["O", 0.9902, 0.2409, 0.513], ["O", 0.1368, 0.674, 0.4811], ["Ga", 0.1858, 0.8223, 0.7137], ["Ga", 0.9765, 0.8683, 0.7615], ["O", 0.0057, 0.2982, 0.8448], ["O", 0.4234, 0.5443, 0.6896], ["O", 0.9377, 0.1287, 0.6348], ["O", 0.2261, 0.5563, 0.6514], ["O", 0.7182, 0.0947, 0.7323], ["Sc", 0.2554, 0.734, 0.9453], ["O", 0.4343, 0.3498, 0.7448], ["O", 0.8776, 0.7106, 0.6407], ["O", 0.5439, 0.5801, 0.6023], ["Sc", 0.6704, 0.0805, 0.7882], ["Ga", 0.6852, 0.7786, 0.8027], ["Ga", 0.2027, 0.0652, 0.7404], ["Sc", 0.5328, 0.2963, 0.7898], ["Sc", 0.4723, 0.6019, 0.542], ["O", 0.1864, 0.0992, 0.7948], ["O", 0.8686, 0.2678, 0.7107], ["Sc", 0.0582, 0.3874, 0.5368], ["O", 0.3607, 0.8294, 0.9751], ["O", 0.0643, 0.1054, 0.7207], ["O", 0.0478, 0.5364, 0.8044], ["O", 0.5503, 0.7443, 0.5487], ["Ga", 0.8606, 0.2517, 0.541], ["O", 0.8221, 0.4223, 0.9651], ["O", 0.5713, 0.5029, 0.5061], ["O", 0.308, 0.1678, 0.7266], ["O", 0.38, 0.2281, 0.8076], ["Ga", 0.6337, 0.2458, 0.8763], ["O", 0.176, 0.5021, 0.5412], ["Ga", 0.11, 0.155, 0.5313], ["Sc", 0.834, 0.3005, 0.8245], ["O", 0.2208, 0.855, 0.5358], ["O", 0.1514, 0.6829, 0.9849], ["Ga", 0.6992, 0.6804, 0.8813], ["O", 0.6283, 0.5564, 0.7146], ["O", 0.3979, 0.4533, 0.5631], ["Ga", 0.7737, 0.8168, 0.6464], ["O", 0.6341, 0.119, 0.4824], ["O", 0.9936, 0.7252, 0.7766], ["Ga", 0.9972, 0.6253, 0.8987], ["Sc", 0.5331, 0.4047, 0.7026], ["Sc", 0.2758, 0.5529, 0.7145], ["O", 0.072, 0.0788, 0.8804], ["O", 0.2256, 0.8614, 0.8934], ["O", 0.1189, 0.2377, 0.5816], ["O", 0.0346, 0.362, 0.6506], ["O", 0.8185, 0.1154, 0.5582], ["Ga", 0.3274, 0.0874, 0.8192], ["O", 0.6079, 0.6249, 0.9792], ["O", 0.2787, 0.0589, 0.5667], ["O", 0.346, 0.6514, 0.5092], ["Ga", 0.2961, 0.4168, 0.5265], ["O", 0.2174, 0.349, 0.8165], ["O", 0.7951, 0.6972, 0.5073], ["O", 0.7324, 0.7679, 0.697], ["Ga", 0.7156, 0.2285, 0.7064], ["O", 0.5098, 0.3294, 0.8601], ["O", 0.1706, 0.0572, 0.6386], ["O", 0.651, 0.5305, 0.8918], ["O", 0.6132, 0.0926, 0.5866], ["O", 0.4548, 0.7174, 0.7576], ["Ga", 0.6408, 0.0604, 0.533], ["O", 0.7206, 0.934, 0.5267], ["O", 0.928, 0.9209, 0.899], ["O", 0.8178, 0.792, 0.8309], ["Ga", 0.0749, 0.3895, 0.8071], ["Ga", 0.5424, 0.483, 0.8589], ["O", 0.8798, 0.831, 0.5679], ["O", 0.76, 0.504, 0.6447], ["Sc", 0.802, 0.6104, 0.691], ["Sc", 0.7784, 0.0897, 0.6205], ["O", 0.3254, 0.5785, 0.9498], ["O", 0.2432, 0.7026, 0.8146], ["O", 0.9557, 0.7075, 0.9415], ["Ga", 0.6459, 0.4735, 0.612], ["O", 0.0267, 0.7329, 0.8573], ["O", 0.7209, 0.7835, 0.9185], ["Sc", 0.2833, 0.3239, 0.7595], ["Sc", 0.8065, 0.4601, 0.9058], ["O", 0.8412, 0.5021, 0.7333], ["Sc", 0.909, 0.5064, 0.6197], ["Ga", 0.673, 0.4187, 0.5327], ["O", 0.0146, 0.9391, 0.8113], ["Sc", 0.5644, 0.2402, 0.6247], ["O", 0.7178, 0.2121, 0.6499]]}, "structure_after_r2scan": {"lattice_angstrom": [[12.219, 0.0, 0.0], [0.0, 12.219, 0.0], [0.0, 0.0, 33.625]], "sites_fractional": [["In", 0.0275, 0.9948, 0.4491], ["In", 0.2433, 0.246, 0.4557], ["In", 0.0343, 0.5434, 0.4534], ["In", 0.2763, 0.7314, 0.4575], ["In", 0.4957, 0.9894, 0.4622], ["In", 0.7226, 0.2195, 0.454], ["In", 0.479, 0.4623, 0.452], ["In", 0.8005, 0.7866, 0.4549], ["As", 0.1226, 0.3796, 0.4113], ["As", 0.3776, 0.1223, 0.413], ["As", 0.1424, 0.8597, 0.4076], ["As", 0.3873, 0.6142, 0.4073], ["As", 0.6264, 0.3642, 0.4084], ["As", 0.8819, 0.1248, 0.4124], ["As", 0.6321, 0.8762, 0.4152], ["As", 0.8832, 0.6334, 0.4083], ["In", 0.9989, 0.2536, 0.3645], ["In", 0.2524, 0.0006, 0.3648], ["In", 0.0051, 0.7558, 0.362], ["In", 0.2499, 0.4984, 0.3635], ["In", 0.4946, 0.245, 0.3633], ["In", 0.7516, 0.001, 0.3655], ["In", 0.5072, 0.7539, 0.3652], ["In", 0.7523, 0.5022, 0.3647], ["As", 0.125, 0.125, 0.318], ["As", 0.375, 0.375, 0.318], ["As", 0.125, 0.625, 0.318], ["As", 0.375, 0.875, 0.318], ["As", 0.625, 0.125, 0.318], ["As", 0.875, 0.375, 0.318], ["As", 0.625, 0.625, 0.318], ["As", 0.875, 0.875, 0.318], ["In", 0.0, 0.0, 0.2725], ["In", 0.25, 0.25, 0.2725], ["In", 0.0, 0.5, 0.2725], ["In", 0.25, 0.75, 0.2725], ["In", 0.5, 0.0, 0.2725], ["In", 0.75, 0.25, 0.2725], ["In", 0.5, 0.5, 0.2725], ["In", 0.75, 0.75, 0.2725], ["As", 0.125, 0.375, 0.2271], ["As", 0.375, 0.125, 0.2271], ["As", 0.125, 0.875, 0.2271], ["As", 0.375, 0.625, 0.2271], ["As", 0.625, 0.375, 0.2271], ["As", 0.875, 0.125, 0.2271], ["As", 0.625, 0.875, 0.2271], ["As", 0.875, 0.625, 0.2271], ["In", 0.0, 0.25, 0.1817], ["In", 0.25, 0.0, 0.1817], ["In", 0.0, 0.75, 0.1817], ["In", 0.25, 0.5, 0.1817], ["In", 0.5, 0.25, 0.1817], ["In", 0.75, 0.0, 0.1817], ["In", 0.5, 0.75, 0.1817], ["In", 0.75, 0.5, 0.1817], ["As", 0.125, 0.125, 0.1363], ["As", 0.375, 0.375, 0.1363], ["As", 0.125, 0.625, 0.1363], ["As", 0.375, 0.875, 0.1363], ["As", 0.625, 0.125, 0.1363], ["As", 0.875, 0.375, 0.1363], ["As", 0.625, 0.625, 0.1363], ["As", 0.875, 0.875, 0.1363], ["In", 0.9984, 0.008, 0.0903], ["In", 0.2463, 0.2508, 0.0849], ["In", 0.0008, 0.4984, 0.0892], ["In", 0.2455, 0.7543, 0.0921], ["In", 0.4988, 0.0008, 0.0881], ["In", 0.7463, 0.2529, 0.0911], ["In", 0.5004, 0.4947, 0.0908], ["In", 0.7487, 0.7497, 0.091], ["As", 0.1092, 0.3783, 0.0345], ["As", 0.3742, 0.1195, 0.0358], ["As", 0.117, 0.8752, 0.0473], ["As", 0.3768, 0.6294, 0.0506], ["As", 0.6141, 0.3618, 0.043], ["As", 0.8781, 0.143, 0.0439], ["As", 0.6265, 0.8714, 0.0451], ["As", 0.8678, 0.6206, 0.046], ["In", 0.9274, 0.2999, 0.9892], ["In", 0.261, 0.9612, 0.9981], ["In", 0.992, 0.7466, 0.0016], ["In", 0.2324, 0.5384, 0.0048], ["In", 0.5418, 0.2047, 0.9922], ["In", 0.7677, 0.9943, 0.0043], ["In", 0.503, 0.7391, 0.0004], ["In", 0.7159, 0.5177, 0.0033], ["O", 0.751, 0.5081, 0.5587], ["O", 0.0149, 0.3165, 0.7575], ["O", 0.5349, 0.4732, 0.8029], ["Ga", 0.4382, 0.1166, 0.7191], ["O", 0.1849, 0.2824, 0.515], ["O", 0.9773, 0.462, 0.9059], ["Sc", 0.7065, 0.9078, 0.7192], ["O", 0.5016, 0.3812, 0.6428], ["Sc", 0.4275, 0.8777, 0.7633], ["Ga", 0.5009, 0.6451, 0.7099], ["Sc", 0.9339, 0.393, 0.7076], ["O", 0.4013, 0.1471, 0.6166], ["Sc", 0.3139, 0.2849, 0.8589], ["O", 0.6503, 0.7895, 0.6076], ["O", 0.9475, 0.4775, 0.5026], ["O", 0.3327, 0.6485, 0.5964], ["Sc", 0.4299, 0.0211, 0.5814], ["O", 0.8888, 0.8839, 0.98], ["Sc", 0.0126, 0.9978, 0.6648], ["O", 0.9077, 0.3379, 0.583], ["O", 0.1631, 0.6659, 0.7328], ["Ga", 0.9218, 0.8467, 0.8494], ["Ga", 0.9436, 0.1819, 0.7445], ["O", 0.1153, 0.7255, 0.5943], ["O", 0.6617, 0.2198, 0.8135], ["O", 0.4441, 0.0088, 0.5225], ["Sc", 0.2768, 0.9654, 0.5103], ["Sc", 0.8693, 0.6081, 0.8119], ["O", 0.1937, 0.393, 0.7138], ["O", 0.381, 0.5222, 0.8617], ["O", 0.1519, 0.0077, 0.9511], ["Sc", 0.1359, 0.9265, 0.5868], ["Ga", 0.8582, 0.5788, 0.5282], ["O", 0.2921, 0.5053, 0.7728], ["O", 0.3475, 0.3784, 0.4769], ["O", 0.3783, 0.9499, 0.8097], ["Ga", 0.6748, 0.0925, 0.9296], ["O", 0.4461, 0.9616, 0.7073], ["Ga", 0.2731, 0.5138, 0.9013], ["O", 0.7571, 0.3078, 0.8789], ["Ga", 0.9848, 0.2376, 0.6175], ["O", 0.0304, 0.8705, 0.7127], ["Ga", 0.1936, 0.0054, 0.8984], ["O", 0.8047, 0.4412, 0.8096], ["Sc", 0.6906, 0.7758, 0.5493], ["Ga", 0.3869, 0.868, 0.6692], ["O", 0.6372, 0.3295, 0.7398], ["O", 0.4797, 0.7478, 0.6713], ["Ga", 0.9585, 0.7453, 0.6015], ["O", 0.7676, 0.9477, 0.6599], ["Sc", 0.6885, 0.4848, 0.7675], ["O", 0.9065, 0.9056, 0.48], ["O", 0.5114, 0.1177, 0.768], ["O", 0.8879, 0.1441, 0.7939], ["O", 0.0082, 0.8826, 0.6242], ["Sc", 0.1873, 0.6662, 0.5382], ["O", 0.4093, 0.8895, 0.6158], ["O", 0.3502, 0.8842, 0.4662], ["O", 0.1661, 0.6252, 0.8969], ["O", 0.2481, 0.7907, 0.6674], ["O", 0.8204, 0.8996, 0.756], ["O", 0.2485, 0.9116, 0.739], ["Ga", 0.1102, 0.639, 0.7839], ["O", 0.5841, 0.7014, 0.8418], ["Ga", 0.8447, 0.8126, 0.9332], ["Sc", 0.0545, 0.3237, 0.8985], ["O", 0.8353, 0.5942, 0.8744], ["O", 0.6164, 0.0524, 0.9788], ["O", 0.7315, 0.6417, 0.7799], ["O", 0.1554, 0.0767, 0.4846], ["O", 0.8173, 0.076, 0.9466], ["Sc", 0.239, 0.1656, 0.6134], ["O", 0.6179, 0.3361, 0.58], ["O", 0.6452, 0.0859, 0.8766], ["Sc", 0.494, 0.7373, 0.6077], ["O", 0.5977, 0.2319, 0.934], ["Ga", 0.163, 0.3892, 0.6602], ["Sc", 0.8791, 0.9514, 0.5364], ["Sc", 0.0244, 0.088, 0.8235], ["O", 0.9981, 0.2231, 0.9398], ["O", 0.2191, 0.3716, 0.8995], ["O", 0.2681, 0.3325, 0.629], ["O", 0.929, 0.5066, 0.665], ["O", 0.0304, 0.0112, 0.5508], ["Sc", 0.9729, 0.046, 0.9327], ["Ga", 0.1647, 0.7428, 0.8602], ["Sc", 0.3867, 0.5944, 0.803], ["O", 0.946, 0.6051, 0.5724], ["O", 0.5218, 0.2061, 0.6881], ["O", 0.6042, 0.8857, 0.7745], ["Ga", 0.218, 0.679, 0.6298], ["O", 0.7465, 0.3061, 0.5084], ["O", 0.2823, 0.1122, 0.8731], ["Sc", 0.3666, 0.4785, 0.6208], ["O", 0.9741, 0.2289, 0.5142], ["O", 0.123, 0.6655, 0.4819], ["Ga", 0.1652, 0.8068, 0.714], ["Ga", 0.9571, 0.8543, 0.7613], ["O", 0.988, 0.2855, 0.8443], ["O", 0.4076, 0.5313, 0.69], ["O", 0.9184, 0.1124, 0.6332], ["O", 0.2078, 0.54, 0.6527], ["O", 0.6986, 0.0768, 0.7323], ["Sc", 0.2499, 0.7284, 0.9442], ["O", 0.4179, 0.3372, 0.7454], ["O", 0.8579, 0.694, 0.6397], ["O", 0.518, 0.5679, 0.6022], ["Sc", 0.6509, 0.0649, 0.7881], ["Ga", 0.6687, 0.7659, 0.8026], ["Ga", 0.1839, 0.0501, 0.7411], ["Sc", 0.5173, 0.2841, 0.79], ["Sc", 0.455, 0.5871, 0.5418], ["O", 0.1703, 0.0858, 0.7955], ["O", 0.8452, 0.2495, 0.7113], ["Sc", 0.0444, 0.3762, 0.537], ["O", 0.3551, 0.8244, 0.9744], ["O", 0.0449, 0.0877, 0.7217], ["O", 0.0321, 0.5229, 0.8055], ["O", 0.5314, 0.7318, 0.5483], ["Ga", 0.8466, 0.2436, 0.5423], ["O", 0.8123, 0.4139, 0.9646], ["O", 0.5572, 0.4909, 0.5068], ["O", 0.2906, 0.152, 0.7277], ["O", 0.365, 0.2164, 0.808], ["Ga", 0.6186, 0.2354, 0.8762], ["O", 0.1605, 0.4904, 0.5409], ["Ga", 0.0953, 0.1431, 0.532], ["Sc", 0.8181, 0.2866, 0.8238], ["O", 0.2051, 0.8429, 0.5374], ["O", 0.1478, 0.6815, 0.9852], ["Ga", 0.6884, 0.6722, 0.8805], ["O", 0.6104, 0.5432, 0.715], ["O", 0.3797, 0.4398, 0.563], ["Ga", 0.7529, 0.8009, 0.6457], ["O", 0.6203, 0.1123, 0.4852], ["O", 0.9767, 0.7122, 0.7778], ["Ga", 0.984, 0.6137, 0.899], ["Sc", 0.5138, 0.3925, 0.7032], ["Sc", 0.2622, 0.5406, 0.7162], ["O", 0.0596, 0.0671, 0.8803], ["O", 0.2146, 0.8511, 0.8935], ["O", 0.1006, 0.2254, 0.582], ["O", 0.0332, 0.3169, 0.6596], ["O", 0.7962, 0.1059, 0.557], ["Ga", 0.3119, 0.0758, 0.8193], ["O", 0.5993, 0.6157, 0.9806], ["O", 0.2562, 0.0494, 0.5667], ["O", 0.3295, 0.6373, 0.5095], ["Ga", 0.2804, 0.4053, 0.5255], ["O", 0.1987, 0.3331, 0.8167], ["O", 0.7773, 0.6886, 0.5055], ["O", 0.7099, 0.7512, 0.696], ["Ga", 0.6925, 0.2115, 0.7069], ["O", 0.4945, 0.3193, 0.8606], ["O", 0.1534, 0.0421, 0.6392], ["O", 0.6397, 0.5201, 0.8912], ["O", 0.5956, 0.0795, 0.5872], ["O", 0.4374, 0.7046, 0.7569], ["Ga", 0.6486, 0.0618, 0.5356], ["O", 0.7038, 0.924, 0.5265], ["O", 0.9134, 0.9113, 0.8983], ["O", 0.7973, 0.7776, 0.8338], ["Ga", 0.0571, 0.3753, 0.806], ["Ga", 0.5296, 0.4736, 0.8589], ["O", 0.8586, 0.821, 0.5686], ["O", 0.7255, 0.4966, 0.6435], ["Sc", 0.7801, 0.5929, 0.6892], ["Sc", 0.7598, 0.0751, 0.622], ["O", 0.3173, 0.5713, 0.9493], ["O", 0.2269, 0.6923, 0.8148], ["O", 0.9447, 0.6974, 0.9419], ["Ga", 0.6112, 0.4571, 0.6138], ["O", 0.0131, 0.723, 0.8583], ["O", 0.7103, 0.7685, 0.9205], ["Sc", 0.2675, 0.3079, 0.7603], ["Sc", 0.7924, 0.4482, 0.9051], ["O", 0.8256, 0.4913, 0.7317], ["Sc", 0.8659, 0.5044, 0.6118], ["Ga", 0.6583, 0.4082, 0.5338], ["O", 0.9951, 0.9269, 0.8108], ["Sc", 0.5437, 0.2237, 0.6252], ["O", 0.6985, 0.1978, 0.6502]]}, "definitions": "The barrier for holes is the channel's valence edge less the insulator's, and that for electrons is the insulator's conduction edge less the channel's. By our own rule, the glass's valence edge passes over one filled level for every 20 anions, which in oxides usually puts it 0.2 to 0.7 eV under the highest, and with nitrogen can put it further. Its conduction edge passes over up to as many empty levels that are spread over fewer than ten atoms.", "run_times": ["r²SCAN and HSE06 on the channel's crystal in our DFT code (8 atoms): 52 s on 16 vCPUs (AMD EPYC).", "melt, quench and vibrations of the glass with PET-MAD, 6 runs (115 atoms): 1,742 to 2,979 s each on 4 vCPUs (AMD EPYC, Intel Xeon).", "r²SCAN relaxation of the glass in our DFT code, 6 runs (115 atoms): 110 to 466 s each on 16 vCPUs (AMD EPYC, Intel Xeon).", "levels of the glass in our DFT code, once with HSE06 and twice with dielectric-dependent PBE0, 6 runs (115 atoms): 327 to 579 s each on 16 vCPUs (AMD EPYC).", "melt and quench of the insulator on the channel with PET-MAD, 10 runs (270 atoms): 795 to 1,734 s each on 16 vCPUs (AMD EPYC, Intel Xeon).", "r²SCAN relaxation of the stack in our DFT code, 10 runs (270 atoms): 288 to 1,091 s each on 16 vCPUs (AMD EPYC, Intel Xeon)."]}